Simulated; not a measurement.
{"material": "amorphous SiO₂/largely crystalline HfO₂ with an oxide layer of 75% Dy and 25% Ba", "family": "dipole layers between amorphous silica and largely crystalline hafnia", "design": {"dopant": "Dy", "codopant": "Ba", "share": 25}, "added_cations_1e14_per_cm2": {"Ba": 1.81, "Dy": 5.44}, "method": "Learned potentials made this structure. NEP89 quenched the two films, and PET-MAD relaxed them, and then, with every mass set to 25 u, melted the middle of the stack at 5000 K, held it at 3200 K for 4.5 ps, cooled it to 1400 K in 9 ps and then to 100 K, and relaxed it. r²SCAN in our DFT code at 500 eV (PAW, Γ point, dipole correction) then relaxed it for up to 12 steps, towards 0.12 eV/Å. Atoms tagged 0 stayed where the potentials put them, and those tagged 2 moved as one body. The undoped stacks' and crystalline oxides' values were calculated beforehand in our DFT code, with the same PAW files. A threshold shift is the vacuum step of a blank, which is the same stack with a layer of HfO₂, less this stack's. The learned potential is poor for open 4f shells, so it melted Y in place of Dy, and only the DFT relaxation tells the two apart. There Dy is trivalent, with its 4f electrons held in the core, so their levels are left out of the gap.", "check_against_measurements": "This method missed its check: for six elements, differences between mean shifts were 0.32 V off, where 0.25 was allowed and predicting no change gives 0.44. That supports a large change's direction, and not its size. The other quantities are unchecked. No measured shift was compared for Ba. Measured with Dy alone, in other stacks: about −0.25 V from a 1 nm cap, of which an unknown share reached the interface (Van Elshocht et al., Journal of Vacuum Science and Technology B 27, 209, 2009).", "limits": "There is no silicon channel, gate metal or fixed charge, and the layer was put at the interface by hand. The potentials have no explicit long-range electrostatics. PET-MAD's energies favour large dipoles more than r²SCAN's do, so it probably exaggerates differences between layers. The slab's free faces can set its gap. The melt's height is fixed by an assumed volume for each oxide, which the added thickness mostly repeats.", "note": "This is one small glass. Its step scatters from glass to glass by 0.6 to 1.2 V, depending on the layer, so only the mean of many is a prediction. A state's shares are as our DFT code divides it among the atoms, and another division would give other shares.", "caution": "Some of these results are doubtful; see the notes after them.", "zero_of_the_shifts": "The blank only adds HfO₂ to HfO₂, which should shift nothing, yet its vacuum step lies 0.26 ± 0.05 V from that of the stack with no layer, for an unknown cause. So the zero of these shifts is unsure by about that much, and those from the blank were mostly more negative than the measured ones.", "threshold_shift_of_all_cells_V": {"mean": -0.667, "standard_error": 0.075, "cells": 128, "mean_from_the_stack_with_no_layer": -0.402}, "r2SCAN": {"vacuum_step_hafnia_less_silica_eV": 0.105, "slab_gap_eV": 3.747, "highest_filled_state_shares": {"Si": 0.0, "O": 0.95, "Hf": 0.04, "Dy": 0.0, "Ba": 0.0}, "lowest_empty_state_shares": {"Si": 0.26, "O": 0.65, "Hf": 0.01, "Dy": 0.07, "Ba": 0.01}, "threshold_shift_V": -1.888, "largest_force_left_eV_per_angstrom": 0.196, "dopants": {"Ba": {"effective_coordination_number": 6.29, "oxygen_bond_angstrom": 2.778, "share_of_its_oxygens_on_Si": 0.2, "share_of_its_oxygens_on_Hf": 0.8}, "Dy": {"effective_coordination_number": 5.05, "oxygen_bond_angstrom": 2.265, "share_of_its_oxygens_on_Si": 0.52, "share_of_its_oxygens_on_Hf": 0.59}}, "Si_O_Si_bridges": 40, "oxygens_on_one_Si": 16, "O_O_bonds": 0}, "structure_from_the_learned_potentials": {"cell_angstrom": [10.5, 10.5, 29.0], "elements": "Si Si Si O O Si O Si O O O O O Si O Si O Si O O O Si O O Si O O O O O Si Si Si O Si Si O Si O O O O Si O Si O O O O O Si Si O O O Si Si O O O Si O O Si O O O O O O O O O O Hf O Hf Hf Hf O O Hf O O O O O O Hf Hf O Hf Hf O O Hf Hf O O Hf Hf Hf O O O Hf O Hf O Hf Hf O O O O O Hf O O Hf O O O O O O O O O O Hf O O O O O Hf O O Hf O O O Hf O Dy O O O Dy O Dy O Ba Dy O O Dy O O O Ba Dy", "tags": "0111111110000101010111011111001000110011111001111100000000010000100101112111222211211221122121221212212121112212111211221111212112112221212222211111111111111111111", "positions_angstrom": [[6.223, 4.49, 6.486], [7.562, 3.267, 9.169], [6.222, 9.672, 11.632], [3.99, 6.583, 12.403], [9.234, 7.61, 12.332], [1.467, 3.924, 10.996], [0.896, 4.675, 9.675], [0.981, 3.737, 14.13], [0.71, 4.031, 12.43], [4.187, 0.811, 5.835], [7.568, 8.087, 5.937], [6.368, 3.982, 8.014], [7.666, 4.291, 5.738], [3.458, 10.113, 12.167], [9.73, 7.758, 7.418], [2.819, 8.73, 14.804], [4.166, 2.169, 8.029], [7.784, 9.18, 15.411], [9.373, 4.705, 7.672], [9.117, 8.228, 15.389], [1.21, 8.541, 14.918], [1.016, 1.046, 11.677], [4.89, 8.663, 6.29], [9.954, 3.277, 14.549], [7.702, 7.153, 12.219], [4.532, 6.474, 9.833], [7.123, 6.789, 10.684], [7.253, 0.151, 10.805], [3.679, 10.112, 8.129], [10.27, 10.38, 7.146], [7.519, 0.264, 9.164], [9.988, 9.17, 8.16], [6.169, 7.696, 6.746], [6.127, 0.39, 8.311], [5.898, 7.418, 9.826], [3.34, 6.386, 10.983], [9.416, 6.224, 5.388], [9.2, 7.764, 5.883], [9.117, 3.665, 9.739], [1.406, 5.194, 14.655], [3.492, 9.995, 15.62], [10.113, 1.368, 12.37], [1.675, 8.895, 10.259], [8.571, 9.499, 8.837], [10.389, 3.931, 8.685], [5.467, 8.832, 10.478], [8.06, 1.747, 8.759], [6.841, 3.339, 10.614], [2.01, 7.305, 10.593], [6.866, 8.554, 12.592], [9.216, 4.729, 6.042], [3.746, 9.859, 6.509], [6.428, 7.874, 8.369], [5.076, 3.48, 5.88], [2.205, 9.547, 5.968], [0.645, 10.102, 5.812], [0.906, 2.618, 6.143], [0.977, 9.071, 8.78], [0.717, 1.18, 5.34], [2.93, 4.7, 10.985], [3.995, 2.358, 6.409], [5.842, 6.102, 6.448], [2.51, 2.918, 6.017], [4.596, 0.791, 8.792], [4.505, 1.247, 10.314], [0.59, 2.769, 7.763], [10.373, 3.712, 5.466], [3.074, 9.592, 10.67], [10.183, 8.895, 5.117], [7.222, 5.927, 13.17], [3.627, 7.46, 15.485], [3.041, 8.954, 13.208], [9.72, 4.656, 22.06], [3.238, 5.534, 18.301], [5.044, 4.526, 17.873], [9.412, 7.651, 18.149], [0.971, 0.521, 22.353], [6.22, 8.429, 23.45], [2.716, 3.183, 23.453], [6.22, 9.903, 22.061], [6.62, 5.546, 18.241], [8.906, 1.41, 15.509], [6.22, 1.931, 21.868], [0.951, 0.813, 20.191], [4.558, 6.344, 20.259], [4.468, 1.886, 23.826], [0.97, 1.891, 23.826], [4.284, 0.293, 20.203], [9.667, 1.597, 19.471], [9.72, 3.185, 23.453], [2.721, 9.906, 22.067], [9.664, 8.203, 20.016], [6.217, 3.182, 23.452], [1.63, 3.806, 17.234], [0.97, 7.139, 23.826], [9.723, 8.434, 23.455], [4.789, 8.871, 16.905], [2.72, 1.933, 21.867], [1.224, 8.54, 19.906], [4.47, 0.519, 22.352], [4.468, 5.768, 22.346], [7.412, 9.899, 18.599], [6.223, 7.18, 21.864], [1.227, 6.896, 17.191], [7.966, 1.886, 23.824], [2.429, 10.261, 19.262], [5.548, 0.086, 17.642], [5.184, 1.648, 18.998], [7.971, 7.136, 23.819], [0.969, 5.773, 22.35], [6.482, 6.959, 19.758], [0.966, 4.333, 23.879], [6.232, 8.206, 18.191], [2.051, 2.636, 14.602], [1.468, 2.309, 10.672], [4.468, 4.328, 23.874], [0.199, 8.518, 16.8], [1.224, 5.719, 20.182], [9.726, 1.936, 21.869], [2.721, 8.432, 23.453], [3.476, 8.566, 18.471], [9.658, 1.928, 17.377], [4.361, 4.854, 15.934], [0.017, 3.32, 19.528], [7.968, 4.329, 23.875], [7.66, 8.691, 20.215], [9.722, 9.906, 22.066], [0.043, 0.468, 15.123], [7.58, 2.343, 14.244], [6.219, 4.653, 22.061], [2.675, 7.012, 19.665], [9.414, 10.071, 19.125], [4.471, 7.134, 23.819], [2.719, 7.183, 21.866], [9.731, 7.185, 21.867], [7.385, 1.233, 19.472], [7.969, 5.768, 22.348], [8.205, 6.105, 20.263], [2.717, 4.656, 22.064], [7.97, 0.518, 22.353], [4.472, 9.576, 23.877], [7.968, 9.578, 23.878], [0.972, 9.582, 23.883], [2.373, 5.468, 16.381], [8.121, 10.255, 14.226], [2.151, 3.666, 19.531], [1.25, 10.054, 17.541], [4.976, 3.743, 13.082], [4.446, 3.435, 19.517], [10.03, 9.313, 13.478], [0.691, 9.912, 11.216], [1.469, 1.609, 16.536], [8.096, 10.232, 16.676], [4.962, 1.958, 14.948], [4.767, 3.239, 11.087], [6.312, 8.564, 15.504], [2.45, 0.867, 12.483], [8.655, 3.154, 12.68], [5.037, 10.457, 12.475], [5.74, 2.758, 17.322], [3.034, 1.465, 18.228], [9.333, 5.022, 18.058], [5.146, 5.72, 13.958]]}, "structure_after_r2SCAN": {"cell_angstrom": [10.5, 10.5, 29.0], "elements": "Si Si Si O O Si O Si O O O O O Si O Si O Si O O O Si O O Si O O O O O Si Si Si O Si Si O Si O O O O Si O Si O O O O O Si Si O O O Si Si O O O Si O O Si O O O O O O O O O O Hf O Hf Hf Hf O O Hf O O O O O O Hf Hf O Hf Hf O O Hf Hf O O Hf Hf Hf O O O Hf O Hf O Hf Hf O O O O O Hf O O Hf O O O O O O O O O O Hf O O O O O Hf O O Hf O O O Hf O Dy O O O Dy O Dy O Ba Dy O O Dy O O O Ba Dy", "tags": "0111111110000101010111011111001000110011111001111100000000010000100101112111222211211221122121221212212121112212111211221111212112112221212222211111111111111111111", "positions_angstrom": [[6.223, 4.49, 6.486], [7.564, 3.284, 9.161], [6.297, 9.661, 11.691], [4.058, 6.771, 12.38], [9.318, 7.84, 12.039], [1.402, 4.158, 10.921], [0.916, 4.81, 9.518], [0.738, 4.137, 13.868], [0.429, 4.358, 12.186], [4.187, 0.811, 5.835], [7.568, 8.087, 5.937], [6.368, 3.982, 8.014], [7.666, 4.291, 5.738], [3.529, 10.253, 12.017], [9.73, 7.758, 7.418], [2.632, 9.034, 14.551], [4.166, 2.169, 8.029], [7.493, 9.595, 14.907], [9.373, 4.705, 7.672], [8.864, 8.716, 15.075], [1.02, 8.898, 14.648], [1.124, 1.254, 11.635], [4.89, 8.663, 6.29], [9.748, 3.619, 14.332], [7.873, 7.193, 12.059], [4.549, 6.495, 9.835], [7.178, 6.766, 10.595], [7.305, 0.111, 10.805], [3.679, 10.112, 8.129], [10.27, 10.38, 7.146], [7.517, 0.258, 9.176], [9.988, 9.17, 8.16], [6.169, 7.696, 6.746], [6.127, 0.39, 8.311], [5.917, 7.433, 9.828], [3.353, 6.53, 10.997], [9.416, 6.224, 5.388], [9.2, 7.764, 5.883], [9.126, 3.678, 9.743], [1.129, 5.631, 14.31], [3.342, 10.356, 15.237], [10.224, 1.495, 12.321], [1.717, 9.022, 10.24], [8.571, 9.499, 8.837], [10.389, 3.931, 8.685], [5.527, 8.834, 10.51], [8.041, 1.759, 8.783], [6.81, 3.46, 10.573], [2.046, 7.444, 10.599], [6.868, 8.414, 12.576], [9.216, 4.729, 6.042], [3.746, 9.859, 6.509], [6.428, 7.874, 8.369], [5.076, 3.48, 5.88], [2.205, 9.547, 5.968], [0.645, 10.102, 5.812], [0.906, 2.618, 6.143], [0.977, 9.071, 8.78], [0.717, 1.18, 5.34], [2.867, 4.896, 11.017], [3.995, 2.358, 6.409], [5.842, 6.102, 6.448], [2.51, 2.918, 6.017], [4.596, 0.791, 8.792], [4.564, 1.304, 10.303], [0.59, 2.769, 7.763], [10.373, 3.712, 5.466], [3.145, 9.721, 10.521], [10.183, 8.895, 5.117], [7.55, 5.86, 12.97], [3.423, 7.808, 15.317], [2.915, 9.092, 12.958], [9.422, 4.994, 21.523], [2.954, 5.72, 17.904], [4.818, 4.841, 17.563], [9.272, 7.787, 17.677], [0.673, 0.859, 21.816], [5.922, 8.768, 22.913], [2.418, 3.521, 22.915], [5.922, 10.241, 21.524], [6.336, 5.967, 17.694], [8.648, 1.804, 15.146], [5.921, 2.269, 21.33], [0.653, 1.023, 19.735], [4.297, 6.685, 19.684], [4.17, 2.224, 23.288], [0.671, 2.229, 23.288], [4.058, 0.794, 19.728], [9.49, 1.871, 19.051], [9.421, 3.523, 22.916], [2.423, 10.244, 21.53], [9.471, 8.444, 19.483], [5.918, 3.52, 22.915], [1.2, 4.302, 16.764], [0.671, 7.477, 23.289], [9.424, 8.772, 22.917], [4.597, 9.307, 16.567], [2.422, 2.272, 21.33], [0.962, 8.93, 19.343], [4.171, 0.857, 21.815], [4.169, 6.106, 21.809], [7.238, 10.231, 18.096], [5.924, 7.518, 21.326], [1.238, 7.439, 16.964], [7.667, 2.225, 23.286], [2.244, 10.697, 18.788], [5.334, 0.509, 17.446], [5.313, 2.104, 18.938], [7.672, 7.474, 23.282], [0.67, 6.111, 21.812], [6.227, 7.33, 19.242], [0.667, 4.671, 23.342], [6.132, 8.576, 17.653], [1.85, 3.039, 14.233], [1.548, 2.548, 10.648], [4.17, 4.666, 23.336], [-0.021, 9.006, 16.517], [0.851, 6.134, 19.667], [9.427, 2.274, 21.332], [2.422, 8.77, 22.915], [3.358, 8.993, 18.155], [9.326, 2.332, 16.98], [4.145, 5.098, 15.593], [-0.19, 3.579, 19.108], [7.67, 4.667, 23.338], [7.513, 9.044, 19.704], [9.424, 10.244, 21.528], [-0.255, 0.72, 14.925], [7.298, 2.788, 13.994], [5.92, 4.991, 21.523], [2.343, 7.362, 19.081], [9.281, 10.277, 18.236], [4.173, 7.472, 23.282], [2.42, 7.521, 21.328], [9.432, 7.523, 21.329], [7.368, 1.442, 19.289], [7.67, 6.106, 21.811], [7.88, 6.387, 19.747], [2.418, 4.994, 21.527], [7.671, 0.856, 21.815], [4.173, 9.914, 23.34], [7.67, 9.916, 23.341], [0.674, 9.92, 23.345], [2.157, 5.914, 16.008], [7.86, 10.581, 13.647], [1.941, 3.961, 19.088], [1.21, 10.48, 17.066], [5.019, 4.02, 12.844], [4.302, 3.779, 19.25], [9.91, 9.724, 13.184], [0.792, 10.116, 11.127], [1.125, 2.102, 16.17], [7.609, 10.758, 16.106], [4.758, 2.253, 14.803], [4.681, 3.381, 10.913], [6.032, 8.962, 15.061], [2.611, 1.07, 12.342], [8.329, 3.779, 12.494], [5.096, 10.461, 12.458], [5.713, 3.107, 17.166], [2.516, 2.046, 17.894], [9.129, 5.231, 17.565], [5.276, 5.897, 13.828]]}, "notes_on_the_results": {"known_limit": "Where our DFT code holds a lanthanide's 4f shell in the core, it uses pslibrary's PAW files with an added f projector. That projector was set by agreement with VASP, so a repeat in VASP isn't wholly independent. "}, "run_times": ["melt and quench of 2 cells with the learned potential PET-MAD, 64 runs (163 atoms): 2,041 to 4,757 s each on 4 vCPUs (AMD EPYC, Intel Xeon).", "r²SCAN relaxation in our DFT code, 128 runs (163 atoms): 119 to 1,450 s each on 16 vCPUs (AMD EPYC, Intel Xeon).", "HSE06 single point in our DFT code, 4 runs (163 atoms): 458 to 1,595 s each on 16 vCPUs (AMD EPYC, Intel Xeon)."]}